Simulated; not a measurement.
{"formula": "SrPd2GaGe", "space_group": "P4/nmm", "property": "optical response and colour of a metal", "method": {"name": "r²SCAN", "program": "dft", "known_error": "In our tests on 21 metals, its reflectance near 633 nm missed the measured one by 4 percentage points in the median, but by 19 to 28 in copper, TiN and AuAl₂, and in an earlier test by 38 in VN."}, "notes": ["The spectrum is that of independent particles, without local fields or spin–orbit coupling. The free electrons' damping isn't calculated, but taken as 0.1 eV. The transitions between bands are smeared by 0.1 eV, and their lifetimes, which would smooth peaks and dips, are left out.", "A reflectance is a flat surface's at normal incidence, and the colour is that of its mirror reflection in daylight. They and ε are means over polarisations. The film is free-standing and has that mean ε, and the sunlight is AM1.5G. The sphere is far smaller than the wavelength, and a value for a range is a mean over photon energy. The dip is the lowest clear local minimum from 390 to 750 nm, and its place is only rough.", "The lowest plasmon is taken as the first energy at which ε₁ rises through zero with an ε₂ under 2, or under 5 if that zero is sharp. The strongest peak of energy loss can lie far higher. Over 8 eV ε₁ often grazes zero, so the plasmon can be many eV wide, and another zero could have counted. Its energy hasn't been tested against measurement."], "values": {"unscreened_plasma_energy_of_free_electrons_eV": 5.19, "least_unscreened_plasma_energy_over_polarisations_eV": 4.3, "polarisation_of_plasmon_and_onset": "across c", "lowest_plasmon_eV": 12.67, "interband_onset_eV": null, "reflectance_percent": {"450 nm": 51, "550 nm": 70, "633 nm": 70, "650 nm": 70}, "permittivity_at_633_nm": {"ε1": -11, "ε2": 9.9}, "dip_in_reflectance": {"wavelength_nm": 400, "reflectance_percent": 32}, "interband_ε2": {"0.5 eV": 84, "0.75 eV": 50, "1 eV": 27, "1.25 eV": 20, "1.5 eV": 16, "2 eV": 9.3, "3 eV": 4.6, "5 eV": 5.3}, "plasmonic_quality_−ε1/ε2_at_633_nm": 1.1, "colour_CIELAB": {"L*": 86, "a*": -6, "b*": 16, "C*": 17}, "sunlight_absorbed_by_an_opaque_piece_percent": 29, "daylight_through_a_10_nm_film_percent": 43, "width_of_hyperbolic_range_eV": 0.0, "absorption_of_a_small_sphere_in_water_um2_per_um3": {"400 to 700 nm": 38, "700 to 1350 nm": 4.4}, "mean_interband_ε2_from_800_to_2500_nm": 35}, "structure": {"origin_choice": 2, "cell": {"a": 4.369, "c": 10.373}, "sites": [["Sr", "2c", 0.25, 0.25, 0.2476], ["Pd", "2a", 0.75, 0.25, 0], ["Pd", "2c", 0.25, 0.25, 0.631], ["Ga", "2b", 0.75, 0.25, 0.5], ["Ge", "2c", 0.25, 0.25, 0.8768]], "relaxed_in": "r²SCAN", "starting_structure": "a calculated one from the Open Quantum Materials Database"}, "ground_state": {"method": "r²SCAN", "program": "dft", "energy_above_hull_meV_per_atom": 25, "magnetic_order": "none"}, "notes_on_the_results": {"notes": ["The free electrons' plasma energy is 5.19 eV (5.6 across c and 4.3 along c). The plasmon is given for light polarised across c, where the crystal conducts best. That polarisation's ε₁ first rises through zero at 4.13 eV, but with an ε₂ of 4.5 that is too damped to count as a plasmon. With such a loss a zero counts only if its width is under a fifth of its energy, and this one's width is 2.71 eV. The lowest zero that is sharp, or has little loss, is the plasmon at 12.67 eV. By axis, the lowest plasmons are: none under 8 eV (a zero at 4.13 eV is too damped) across c and 2.99 eV along c.", "Up to 8 eV, the mean ε₂ of the transitions between bands has local peaks of 6.1 at 3.3 eV and 5.8 at 5.3 eV. For light polarised across c, the ε₂ of the transitions between bands is already over 1 at 0.3 eV, the lowest energy that is looked at, so no onset is given. A clear window, in which it stays under 1 just above the plasmon, is looked for only where the plasmon lies under 5 eV.", "At 633 nm, by axis, ε is −8.8 + 11i across c and −15 + 7.9i along c. Depending on the polarisation, it reflects 65% across c and 80% along c, a contrast of 16 points by the unrounded values.", "Between 0.5 and 5 eV, a small sphere of it in water absorbs with its most prominent peak at 2.71 eV, where its cross-section for each volume is 75 μm² per μm³ and ε is −3.3 + 2.4i for the polarisation that absorbs most. The sphere's plasmon needs ε₁ near −3.5 and a small ε₂.", "From 3.00 eV to 4.12 eV, ε₁ is negative for one polarisation and positive for another, and that is the widest of several such stretches. But to count as hyperbolic it has to be larger in size than ε₂ in both, and no such range is 0.05 eV wide. Within that stretch it comes nearest at 3.70 eV, where ε is −1.1 + 5.2i across c and 0.92 + 4.6i along c."]}, "run_times": {"this_property": ["r²SCAN single point with independent-particle optics (10 atoms, 294 k-points, 147-point k-mesh for the optics, 166 bands, k·p interpolation between the k-points): 82 s on 4 vCPUs (AMD EPYC)."]}}